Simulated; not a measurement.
{"formula": "Ba8AgBi5", "space_group": "I-4", "property": "surface energy and band edges", "of": {"face": "(1 1 0)", "terminations": ["Ag, with Ba at 0.81 Å beneath it as cut", "Ba, with Bi at 0.10 Å beneath it as cut"]}, "method": {"name": "r²SCAN+rVV10 on a slab", "program": "dft"}, "notes": ["The slab's two sides differ, so its energy and stress are their means, and any pair of numbers is in the order of the terminations.", "The slab is bare and stoichiometric. A learned potential (PET-OMat) chose its cut.", "The values leave out spin–orbit coupling.", "The remaining notes are on the crystal's structure and ground state.", "The ground state's two gaps alone don't show whether spin–orbit coupling has inverted the bands.", "With spin–orbit coupling a gap in r²SCAN+rVV10 is usually too narrow, unless the bands are inverted, so it needn't be nearer the real one than the gap without."], "caution": "Some of these results are doubtful; see the notes after them.", "structure": {"cell": {"a": 10.583, "c": 10.557}, "sites": [["Ba", "8g", 0.0741, 0.1823, 0.312], ["Ba", "8g", 0.0751, 0.3301, 0.9492], ["Ag", "2a", 0, 0, 0], ["Bi", "2c", 0, 0.5, 0.25], ["Bi", "8g", 0.1294, 0.2515, 0.6296]], "relaxed_in": "r²SCAN+rVV10", "starting_structure": "a calculated one from the Alexandria database", "slab": {"atoms": 42, "thickness_A": 22.4, "surface_cell": {"a": 9.16, "b": 9.16, "gamma": 109.6}}}, "values": {"mean_surface_energy_J_per_m2": null, "ionisation_energy_eV": null, "electron_affinity_eV": null}, "ground_state": {"method": "r²SCAN+rVV10", "program": "dft", "energy_above_hull_meV_per_atom": 1, "magnetic_order": "none"}, "notes_on_the_results": {"notes": ["As cut, the slab has an electric field inside, from a polar cut or from charge that passes between its sides, and it wasn't relaxed. Another termination of this face needn't have one. Such a field tilts a slab's levels, and makes its energy depend on its thickness. So its figures are unreliable, and none is given as a value.", "The cut breaks 10.1 Ba–Bi (3.54 to 3.85 Å) and 5.1 Ba–Ag (3.62 to 3.90 Å) bonds per nm², besides 5.1 Ba–Ba (3.99 to 4.16 Å) contacts, for the two new faces together.", "The remaining notes are on the crystal's structure and ground state.", "At its size, the gap in r²SCAN+rVV10 is typically 20 to 40% too narrow, by our tests, and can be under half the real one."], "on_the_method": {"known_error": "None applies, since it gives no value."}}, "run_times": {"this_property": ["The learned potential PET-OMat, first guess at the structure, which DFT may not use (14 atoms): 10 s on 4 vCPUs (AMD EPYC).", "The learned potential PET-OMat, screening and relaxations of candidate slabs, 4 runs (at most 128 atoms): from 70 s (1 face) to 7.3 min (12 faces) on 16 vCPUs, summing to 11 min.", "r²SCAN+rVV10 single point, 32 runs: from 16 s (28 atoms, 4 k-points, cell with vacuum) to 4.3 min (42 atoms, 36 k-points, cell with vacuum) on 16 vCPUs, summing to 45 min.", "r²SCAN+rVV10 single point, 2 runs (14 atoms, 63 k-points): 2.0 to 2.3 min each on 4 vCPUs (Intel Xeon).", "r²SCAN+rVV10 relaxation in a fixed cell, 8 runs (cell with vacuum): from 42 s (28 atoms, 9 k-points, 6 steps) to 5.4 min (84 atoms, 6 k-points, 6 steps) on 16 vCPUs, summing to 22 min.", "r²SCAN+rVV10 single point with band energies, 4 runs (cell with vacuum): from 80 s (42 atoms, 9 k-points, bands at 14 k-points) to 9.0 min (84 atoms, 6 k-points, bands at 10 k-points) on 16 vCPUs, summing to 20 min.", "r²SCAN+rVV10 single point with band energies, 2 runs (14 atoms, bands at 1 k-point): 23 s (32 k-points) and 34 s (3×3×3 k-mesh) on 4 vCPUs (Intel Xeon).", "HSE06 single point with band energies (14 atoms, 3×3×3 k-mesh, bands at 5 k-points): 34 s on 16 vCPUs (AMD EPYC).", "HSE06 single point, 4 runs (cell with vacuum): from 76 s (28 atoms, 4 k-points) to 6.8 min (56 atoms, 2 k-points) on 16 vCPUs, summing to 13 min.", "Together these used 30 vCPU-hours.", "These runs were for 9 cuts of its faces together."]}}